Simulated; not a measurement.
{"material": "amorphous Be₀.₆Zr₀.₄O₁.₄ on InP", "family": "amorphous insulators on silicon, germanium and other cubic channels", "design": {"channel": "InP", "host": "Be", "guest": "Zr", "share": 0.4, "nitrogen": 0}, "what": "one periodic stack of amorphous Be₀.₆Zr₀.₄O₁.₄ and InP(001), with two interfaces", "formula": "Be42In48Zr28O110P40", "method": "A stack is periodic, with two abrupt interfaces on InP(001), and has no native oxide, interlayer, hydrogen or fixed charge. Both of the channel's faces end in In. The insulator has just enough extra anions to take the electrons of the faces' cut bonds. The insulator was melted and quenched between the faces by the learned potential PET-MAD, with every mass set to 25 u, under restraints that keep the channel whole, its back bonds free of anions, the anions apart and the film unpolarised. Then r²SCAN relaxed it for up to about eight steps at one k-point, with the channel's inner planes held, and lined up the two sides by the potentials at their atoms. The insulator's edges are medians over 6 cells of the glass alone, which PET-MAD quenched and r²SCAN relaxed. They are from PBE0 with 1/ε∞ of exact exchange, in one snapshot of PET-MAD's zero-point and 300 K vibrations. The channel's edges are HSE06's at r²SCAN's lattice, with the valence edge raised as spin–orbit coupling raises r²SCAN's. The code is our DFT code, but for the channel's lattice and spin–orbit shift and the glass's ε∞, which are VASP's.", "check_against_measurements": {"summary": "This method failed its check, against internal photoemission from one group on 12 channels and photoemission from seven groups on silicon. Between channels, a change in the insulator's conduction edge over the channel's valence edge was 0.68 eV off (root mean square), where 0.5 was allowed and predicting no change gives 0.70. A change of insulator was 0.69 eV off for electrons, against 0.64, and 0.87 for holes, against 0.92. Without silica, both were about twice as far off as predicting no change. Against internal photoemission, the conduction edges of insulators other than silica lay 0.5 eV too low on silicon, on average, and 0.5 eV too high on germanium. Barriers for holes were 0.7 eV too high on average, and Al₂O₃'s and HfO₂'s on silicon 0.9 to 2.3 eV too high. Nine of the alloy channels weren't compared, SiGe among them. The channel's gap, which the barrier for electrons subtracts, is unchecked, as are the density, the permittivity and the bonds.", "properties": {}}, "caveats": ["The potential feels no long-range field, and it sets where the ions near the interface end up, and so the interface's dipole. Melting eight pairs again in r²SCAN moved their mean barriers by up to 0.7 eV, and the standard errors leave that out.", "A stack has a gap if r²SCAN gives it over 0.3 eV at its one k-point. The others are averaged in, and the mean is unsound if they are the majority.", "By our own rule, a cell is partly crystallised if its cations' strongest Bragg peak is over half a perfect crystal's. Glassy ones have 0.15 to 0.4 of it, and some lie between.", "The hybrid's gaps of these glasses can miss those of real films by about 2 eV either way. Silica's is 9.9 eV against a measured 8.9 (Afanas'ev and Stesmans, 2000)."], "this_stack": {"electron_barrier_ev": 2.668, "hole_barrier_ev": 2.45, "r2scan_gap_at_one_k_point_ev": 1.762}, "mean_of_all_stacks": {"electron_barrier_ev": 2.793, "hole_barrier_ev": 2.324, "percent_with_a_gap": 100.0}, "partly_crystallised": false, "strongest_bragg_peak_of_the_cations": 0.136, "mean_atom_of_the_channel_faces": {"bonds_to_insulator_anions": 2.5, "bonds_to_insulator_cations": 0.188, "bonds_along_the_face": 0.0, "share_with_under_four_bonds": 0.0}, "largest_force_left_ev_angstrom": 0.342, "quench_ps": 14.4, "structure_from_learned_potential": {"lattice_angstrom": [[11.81, 0.0, 0.0], [0.0, 11.81, 0.0], [0.0, 0.0, 31.763]], "sites_fractional": [["In", 0.0562, 0.0312, 0.4728], ["In", 0.2518, 0.2674, 0.4569], ["In", 0.9902, 0.4975, 0.4612], ["In", 0.2331, 0.7388, 0.4649], ["In", 0.5238, 0.0096, 0.4664], ["In", 0.7563, 0.2586, 0.4674], ["In", 0.4892, 0.4698, 0.4548], ["In", 0.6699, 0.7151, 0.4837], ["P", 0.1202, 0.3835, 0.4132], ["P", 0.3793, 0.1216, 0.421], ["P", 0.1268, 0.8827, 0.4206], ["P", 0.3731, 0.6251, 0.42], ["P", 0.6286, 0.3582, 0.4125], ["P", 0.8822, 0.12, 0.4248], ["P", 0.6269, 0.8632, 0.4236], ["P", 0.8534, 0.6301, 0.423], ["In", 0.994, 0.246, 0.3726], ["In", 0.2517, 0.9997, 0.372], ["In", 0.9896, 0.7446, 0.3759], ["In", 0.2506, 0.5049, 0.3702], ["In", 0.4954, 0.2422, 0.3697], ["In", 0.7552, 0.9997, 0.3752], ["In", 0.4995, 0.7507, 0.3727], ["In", 0.752, 0.5018, 0.3723], ["P", 0.125, 0.125, 0.3253], ["P", 0.375, 0.375, 0.3253], ["P", 0.125, 0.625, 0.3253], ["P", 0.375, 0.875, 0.3253], ["P", 0.625, 0.125, 0.3253], ["P", 0.875, 0.375, 0.3253], ["P", 0.625, 0.625, 0.3253], ["P", 0.875, 0.875, 0.3253], ["In", 0.0, 0.0, 0.2789], ["In", 0.25, 0.25, 0.2789], ["In", 0.0, 0.5, 0.2789], ["In", 0.25, 0.75, 0.2789], ["In", 0.5, 0.0, 0.2789], ["In", 0.75, 0.25, 0.2789], ["In", 0.5, 0.5, 0.2789], ["In", 0.75, 0.75, 0.2789], ["P", 0.125, 0.375, 0.2324], ["P", 0.375, 0.125, 0.2324], ["P", 0.125, 0.875, 0.2324], ["P", 0.375, 0.625, 0.2324], ["P", 0.625, 0.375, 0.2324], ["P", 0.875, 0.125, 0.2324], ["P", 0.625, 0.875, 0.2324], ["P", 0.875, 0.625, 0.2324], ["In", 0.0, 0.25, 0.1859], ["In", 0.25, 0.0, 0.1859], ["In", 0.0, 0.75, 0.1859], ["In", 0.25, 0.5, 0.1859], ["In", 0.5, 0.25, 0.1859], ["In", 0.75, 0.0, 0.1859], ["In", 0.5, 0.75, 0.1859], ["In", 0.75, 0.5, 0.1859], ["P", 0.125, 0.125, 0.1394], ["P", 0.375, 0.375, 0.1394], ["P", 0.125, 0.625, 0.1394], ["P", 0.375, 0.875, 0.1394], ["P", 0.625, 0.125, 0.1394], ["P", 0.875, 0.375, 0.1394], ["P", 0.625, 0.625, 0.1394], ["P", 0.875, 0.875, 0.1394], ["In", 0.0058, 0.9964, 0.092], ["In", 0.2576, 0.2423, 0.0955], ["In", 0.9957, 0.505, 0.0911], ["In", 0.2498, 0.7502, 0.0916], ["In", 0.5109, 0.9909, 0.0945], ["In", 0.7538, 0.2489, 0.0923], ["In", 0.5098, 0.4941, 0.091], ["In", 0.761, 0.7358, 0.091], ["P", 0.1423, 0.382, 0.0539], ["P", 0.3788, 0.1115, 0.0524], ["P", 0.1311, 0.8766, 0.0418], ["P", 0.3833, 0.625, 0.0449], ["P", 0.636, 0.3707, 0.0408], ["P", 0.8964, 0.1373, 0.0464], ["P", 0.6431, 0.8716, 0.0468], ["P", 0.8728, 0.614, 0.0375], ["In", 0.0534, 0.2544, 0.0022], ["In", 0.2658, 0.0024, 0.9962], ["In", 0.0138, 0.7447, 0.9943], ["In", 0.253, 0.5029, 0.0013], ["In", 0.5078, 0.2225, 0.0063], ["In", 0.7604, 0.0164, 0.0054], ["In", 0.4936, 0.7699, 0.0041], ["In", 0.7908, 0.4387, 0.9833], ["Zr", 0.8805, 0.1968, 0.9159], ["Zr", 0.117, 0.0471, 0.7999], ["O", 0.7305, 0.3448, 0.8539], ["O", 0.3902, 0.7242, 0.5913], ["O", 0.9433, 0.7621, 0.7814], ["O", 0.6089, 0.0909, 0.6667], ["O", 0.1414, 0.6347, 0.6804], ["O", 0.1915, 0.9588, 0.7588], ["O", 0.1722, 0.7465, 0.8913], ["O", 0.996, 0.1098, 0.7559], ["Be", 0.791, 0.3187, 0.7262], ["O", 0.9214, 0.2861, 0.8064], ["O", 0.9218, 0.3017, 0.7264], ["Be", 0.2833, 0.9428, 0.6272], ["Be", 0.3495, 0.0057, 0.83], ["Zr", 0.374, 0.3374, 0.5547], ["O", 0.7687, 0.7467, 0.9043], ["O", 0.802, 0.6574, 0.6346], ["Be", 0.6003, 0.4947, 0.6243], ["Zr", 0.6164, 0.3461, 0.8951], ["O", 0.3852, 0.7878, 0.8797], ["Zr", 0.7285, 0.4703, 0.5336], ["Be", 0.2715, 0.0601, 0.8944], ["Be", 0.4772, 0.167, 0.9019], ["O", 0.5481, 0.9172, 0.7366], ["Be", 0.5702, 0.7251, 0.6398], ["Zr", 0.0929, 0.6295, 0.5428], ["O", 0.2178, 0.1795, 0.9801], ["Be", 0.6297, 0.2242, 0.7751], ["Be", 0.32, 0.4181, 0.6563], ["O", 0.8646, 0.3859, 0.4962], ["O", 0.2466, 0.0796, 0.6111], ["O", 0.1793, 0.0987, 0.6983], ["Zr", 0.4754, 0.9826, 0.6804], ["Be", 0.3029, 0.2597, 0.9462], ["Be", 0.919, 0.8452, 0.8252], ["O", 0.7221, 0.3304, 0.7708], ["O", 0.4299, 0.9526, 0.5179], ["Zr", 0.2941, 0.5342, 0.8027], ["O", 0.8686, 0.4539, 0.5724], ["O", 0.3876, 0.0371, 0.7385], ["O", 0.6231, 0.3737, 0.6406], ["Be", 0.1712, 0.5543, 0.7179], ["Be", 0.013, 0.6188, 0.6772], ["Zr", 0.4428, 0.5625, 0.705], ["O", 0.7574, 0.4483, 0.7029], ["O", 0.7921, 0.8905, 0.8336], ["Be", 0.7975, 0.3212, 0.8137], ["Be", 0.6787, 0.1388, 0.9434], ["O", 0.0167, 0.9442, 0.8339], ["O", 0.9776, 0.515, 0.6493], ["O", 0.1421, 0.5982, 0.8145], ["Be", 0.5085, 0.5836, 0.5498], ["Be", 0.5673, 0.7997, 0.7163], ["Zr", 0.7834, 0.0026, 0.5387], ["Zr", 0.9457, 0.59, 0.7763], ["O", 0.6855, 0.7361, 0.7296], ["Zr", 0.7149, 0.043, 0.8514], ["O", 0.0567, 0.5005, 0.7355], ["O", 0.224, 0.7456, 0.5304], ["O", 0.9798, 0.847, 0.9401], ["O", 0.2046, 0.6239, 0.5949], ["Be", 0.0187, 0.2713, 0.8382], ["Be", 0.2426, 0.4749, 0.9129], ["O", 0.6415, 0.7023, 0.842], ["O", 0.0884, 0.6437, 0.479], ["O", 0.4087, 0.0445, 0.8925], ["O", 0.4017, 0.8991, 0.9718], ["Be", 0.7165, 0.8129, 0.8628], ["Be", 0.0231, 0.3902, 0.9157], ["O", 0.1054, 0.1963, 0.4852], ["O", 0.2437, 0.1964, 0.9025], ["Be", 0.4209, 0.1438, 0.7646], ["O", 0.2695, 0.3918, 0.951], ["O", 0.3727, 0.3699, 0.4893], ["O", 0.5473, 0.7367, 0.9423], ["Zr", 0.0498, 0.9166, 0.5733], ["O", 0.865, 0.338, 0.6407], ["Zr", 0.6392, 0.6364, 0.9047], ["O", 0.716, 0.248, 0.6952], ["O", 0.6158, 0.1005, 0.9843], ["Be", 0.2604, 0.7579, 0.5793], ["O", 0.7712, 0.5642, 0.7686], ["Be", 0.3465, 0.5956, 0.5956], ["O", 0.9624, 0.7693, 0.8664], ["Be", 0.4011, 0.517, 0.8886], ["O", 0.6252, 0.7668, 0.5993], ["O", 0.4672, 0.1915, 0.5494], ["Be", 0.405, 0.7791, 0.8302], ["Zr", 0.0261, 0.3761, 0.6843], ["O", 0.5687, 0.5071, 0.7513], ["Be", 0.2596, 0.9992, 0.7181], ["O", 0.169, 0.9995, 0.5323], ["O", 0.0235, 0.1591, 0.9471], ["O", 0.848, 0.9055, 0.586], ["O", 0.1967, 0.8596, 0.6022], ["Zr", 0.5333, 0.2592, 0.6834], ["Be", 0.7411, 0.3535, 0.6625], ["O", 0.4133, 0.8993, 0.8097], ["O", 0.6516, 0.3151, 0.5226], ["O", 0.1886, 0.0019, 0.931], ["O", 0.9663, 0.4032, 0.9612], ["Zr", 0.6027, 0.6561, 0.7812], ["Be", 0.9545, 0.3836, 0.5403], ["O", 0.6285, 0.5364, 0.4867], ["O", 0.1133, 0.5986, 0.9846], ["O", 0.4271, 0.3961, 0.6893], ["Be", 0.2944, 0.7068, 0.8998], ["O", 0.6163, 0.1499, 0.8991], ["O", 0.0567, 0.2284, 0.653], ["Zr", 0.4783, 0.8954, 0.9127], ["O", 0.9442, 0.9807, 0.5196], ["Zr", 0.047, 0.619, 0.8689], ["Zr", 0.306, 0.2724, 0.8411], ["Be", 0.2166, 0.6136, 0.6433], ["Be", 0.6956, 0.4575, 0.7522], ["O", 0.3154, 0.3715, 0.7914], ["O", 0.6633, 0.1269, 0.8034], ["O", 0.6219, 0.9093, 0.8813], ["Be", 0.9478, 0.795, 0.7333], ["O", 0.1066, 0.4902, 0.9096], ["O", 0.7828, 0.6471, 0.5297], ["O", 0.4834, 0.7056, 0.738], ["O", 0.1989, 0.3809, 0.6786], ["O", 0.0184, 0.034, 0.6161], ["Be", 0.7319, 0.1267, 0.6757], ["O", 0.6093, 0.5255, 0.5769], ["Be", 0.0343, 0.544, 0.9514], ["O", 0.9894, 0.3082, 0.8834], ["O", 0.4098, 0.9536, 0.5996], ["Zr", 0.9229, 0.181, 0.6095], ["O", 0.3096, 0.9339, 0.6757], ["O", 0.9253, 0.6739, 0.709], ["Be", 0.9, 0.7499, 0.913], ["O", 0.8614, 0.1159, 0.8636], ["O", 0.5818, 0.5977, 0.6587], ["O", 0.4021, 0.16, 0.6698], ["O", 0.302, 0.4469, 0.8664], ["O", 0.6987, 0.4984, 0.9329], ["Zr", 0.7931, 0.7471, 0.5809], ["O", 0.9871, 0.7437, 0.5682], ["O", 0.3289, 0.3354, 0.6165], ["O", 0.5365, 0.8201, 0.6687], ["O", 0.2269, 0.9955, 0.8526], ["Be", 0.5895, 0.2018, 0.5297], ["O", 0.954, 0.6302, 0.929], ["O", 0.2908, 0.5615, 0.7379], ["Be", 0.9511, 0.2289, 0.7648], ["Zr", 0.7615, 0.6214, 0.6928], ["O", 0.5144, 0.6959, 0.5226], ["O", 0.7932, 0.0619, 0.9427], ["O", 0.3375, 0.5569, 0.648], ["Zr", 0.3227, 0.0595, 0.5545], ["O", 0.4654, 0.2731, 0.8688], ["O", 0.1329, 0.216, 0.824], ["O", 0.362, 0.1286, 0.8087], ["O", 0.4377, 0.2324, 0.9467], ["O", 0.0532, 0.4678, 0.527], ["O", 0.5277, 0.5023, 0.8848], ["O", 0.6756, 0.8681, 0.531], ["O", 0.7871, 0.1354, 0.576], ["O", 0.3986, 0.5129, 0.5613], ["O", 0.4178, 0.6525, 0.8145], ["Be", 0.8964, 0.4525, 0.6184], ["Be", 0.1123, 0.2276, 0.5326], ["Zr", 0.2379, 0.2037, 0.653], ["O", 0.6486, 0.1039, 0.5022], ["Zr", 0.0873, 0.8922, 0.8908], ["Zr", 0.0071, 0.0502, 0.6938], ["O", 0.0055, 0.2618, 0.5592], ["O", 0.3233, 0.5915, 0.9179], ["O", 0.5203, 0.2215, 0.7479], ["O", 0.2436, 0.2301, 0.5445], ["Be", 0.1539, 0.1385, 0.9374], ["O", 0.8569, 0.1017, 0.6671], ["Be", 0.4483, 0.9397, 0.7651], ["O", 0.9297, 0.5442, 0.8346], ["O", 0.7392, 0.28, 0.9435], ["O", 0.9741, 0.8979, 0.708], ["Zr", 0.5009, 0.8331, 0.5613]]}, "structure_after_r2scan": {"lattice_angstrom": [[11.81, 0.0, 0.0], [0.0, 11.81, 0.0], [0.0, 0.0, 31.763]], "sites_fractional": [["In", 0.0476, 0.0357, 0.471], ["In", 0.2468, 0.2706, 0.4597], ["In", 0.9877, 0.4989, 0.4607], ["In", 0.2287, 0.7423, 0.4656], ["In", 0.5173, 0.0129, 0.466], ["In", 0.7496, 0.2619, 0.4672], ["In", 0.4844, 0.4713, 0.4556], ["In", 0.6616, 0.7194, 0.4834], ["P", 0.1196, 0.3852, 0.4135], ["P", 0.3741, 0.1265, 0.4218], ["P", 0.1241, 0.885, 0.4204], ["P", 0.3707, 0.6283, 0.4208], ["P", 0.6247, 0.3616, 0.4126], ["P", 0.8775, 0.1245, 0.4244], ["P", 0.6236, 0.8664, 0.4237], ["P", 0.8518, 0.6334, 0.4232], ["In", 0.9947, 0.247, 0.3727], ["In", 0.2515, 0.0002, 0.3724], ["In", 0.99, 0.7445, 0.3762], ["In", 0.2513, 0.5057, 0.3705], ["In", 0.4943, 0.2422, 0.3698], ["In", 0.7546, 0.0, 0.3751], ["In", 0.4992, 0.7506, 0.3727], ["In", 0.7523, 0.5031, 0.3727], ["P", 0.125, 0.125, 0.3253], ["P", 0.375, 0.375, 0.3253], ["P", 0.125, 0.625, 0.3253], ["P", 0.375, 0.875, 0.3253], ["P", 0.625, 0.125, 0.3253], ["P", 0.875, 0.375, 0.3253], ["P", 0.625, 0.625, 0.3253], ["P", 0.875, 0.875, 0.3253], ["In", 0.0, 0.0, 0.2789], ["In", 0.25, 0.25, 0.2789], ["In", 0.0, 0.5, 0.2789], ["In", 0.25, 0.75, 0.2789], ["In", 0.5, 0.0, 0.2789], ["In", 0.75, 0.25, 0.2789], ["In", 0.5, 0.5, 0.2789], ["In", 0.75, 0.75, 0.2789], ["P", 0.125, 0.375, 0.2324], ["P", 0.375, 0.125, 0.2324], ["P", 0.125, 0.875, 0.2324], ["P", 0.375, 0.625, 0.2324], ["P", 0.625, 0.375, 0.2324], ["P", 0.875, 0.125, 0.2324], ["P", 0.625, 0.875, 0.2324], ["P", 0.875, 0.625, 0.2324], ["In", 0.0, 0.25, 0.1859], ["In", 0.25, 0.0, 0.1859], ["In", 0.0, 0.75, 0.1859], ["In", 0.25, 0.5, 0.1859], ["In", 0.5, 0.25, 0.1859], ["In", 0.75, 0.0, 0.1859], ["In", 0.5, 0.75, 0.1859], ["In", 0.75, 0.5, 0.1859], ["P", 0.125, 0.125, 0.1394], ["P", 0.375, 0.375, 0.1394], ["P", 0.125, 0.625, 0.1394], ["P", 0.375, 0.875, 0.1394], ["P", 0.625, 0.125, 0.1394], ["P", 0.875, 0.375, 0.1394], ["P", 0.625, 0.625, 0.1394], ["P", 0.875, 0.875, 0.1394], ["In", 0.0026, 0.9987, 0.0921], ["In", 0.2535, 0.2467, 0.0954], ["In", 0.9927, 0.5074, 0.0911], ["In", 0.2478, 0.7515, 0.0918], ["In", 0.5085, 0.9939, 0.094], ["In", 0.7514, 0.2501, 0.0917], ["In", 0.5076, 0.496, 0.0908], ["In", 0.7562, 0.7398, 0.0911], ["P", 0.1376, 0.3846, 0.053], ["P", 0.3734, 0.1141, 0.0525], ["P", 0.1274, 0.8782, 0.0422], ["P", 0.3783, 0.6256, 0.0444], ["P", 0.6312, 0.3717, 0.0401], ["P", 0.8909, 0.136, 0.045], ["P", 0.6402, 0.8756, 0.0455], ["P", 0.8648, 0.6151, 0.0379], ["In", 0.0428, 0.2556, 0.0029], ["In", 0.2571, 0.0081, 0.9971], ["In", 0.0054, 0.7463, 0.9966], ["In", 0.2452, 0.5061, 0.9999], ["In", 0.5004, 0.2243, 0.0053], ["In", 0.7544, 0.0184, 0.0016], ["In", 0.4868, 0.7746, 0.005], ["In", 0.779, 0.4441, 0.9822], ["Zr", 0.8702, 0.2024, 0.9146], ["Zr", 0.1061, 0.0475, 0.8015], ["O", 0.712, 0.3545, 0.8511], ["O", 0.3802, 0.7273, 0.5913], ["O", 0.931, 0.7653, 0.7827], ["O", 0.5952, 0.0829, 0.6672], ["O", 0.1325, 0.6261, 0.6801], ["O", 0.173, 0.9622, 0.7577], ["O", 0.1557, 0.7451, 0.8888], ["O", 0.9798, 0.1089, 0.7592], ["Be", 0.7791, 0.3112, 0.7244], ["O", 0.9099, 0.2985, 0.8052], ["O", 0.9089, 0.2897, 0.7246], ["Be", 0.272, 0.9459, 0.6269], ["Be", 0.3397, 0.0063, 0.8329], ["Zr", 0.3671, 0.3406, 0.5563], ["O", 0.7532, 0.7467, 0.9046], ["O", 0.7938, 0.6664, 0.6347], ["Be", 0.5903, 0.4957, 0.6242], ["Zr", 0.5995, 0.3538, 0.8932], ["O", 0.3675, 0.8017, 0.8832], ["Zr", 0.7238, 0.4743, 0.5325], ["Be", 0.2583, 0.0615, 0.8951], ["Be", 0.4638, 0.1707, 0.9009], ["O", 0.5348, 0.9129, 0.7388], ["Be", 0.5588, 0.725, 0.6417], ["Zr", 0.0843, 0.632, 0.5428], ["O", 0.2065, 0.1828, 0.9802], ["Be", 0.6165, 0.2226, 0.7753], ["Be", 0.311, 0.4246, 0.6576], ["O", 0.8581, 0.3881, 0.4962], ["O", 0.2381, 0.0833, 0.6103], ["O", 0.1643, 0.1029, 0.6981], ["Zr", 0.4623, 0.978, 0.6829], ["Be", 0.2922, 0.2631, 0.9458], ["Be", 0.9062, 0.8473, 0.8263], ["O", 0.7114, 0.3259, 0.7689], ["O", 0.4238, 0.9555, 0.5177], ["Zr", 0.2625, 0.5307, 0.8008], ["O", 0.8637, 0.4608, 0.5719], ["O", 0.3744, 0.0343, 0.7394], ["O", 0.608, 0.373, 0.6399], ["Be", 0.169, 0.525, 0.7117], ["Be", 0.0047, 0.617, 0.679], ["Zr", 0.4387, 0.5645, 0.7076], ["O", 0.7493, 0.4434, 0.7013], ["O", 0.78, 0.8928, 0.8345], ["Be", 0.7843, 0.3277, 0.8125], ["Be", 0.668, 0.1458, 0.9412], ["O", 0.0041, 0.946, 0.8356], ["O", 0.9558, 0.5161, 0.6519], ["O", 0.1079, 0.5942, 0.8121], ["Be", 0.5037, 0.5859, 0.5515], ["Be", 0.5541, 0.7948, 0.7197], ["Zr", 0.7754, 0.0064, 0.5374], ["Zr", 0.9474, 0.592, 0.7779], ["O", 0.6806, 0.7352, 0.727], ["Zr", 0.7038, 0.0458, 0.8522], ["O", 0.0482, 0.4917, 0.7354], ["O", 0.2144, 0.7491, 0.5311], ["O", 0.967, 0.8457, 0.942], ["O", 0.1966, 0.6251, 0.5952], ["Be", 0.0045, 0.2771, 0.8379], ["Be", 0.2375, 0.48, 0.9111], ["O", 0.6267, 0.7067, 0.8409], ["O", 0.0858, 0.6449, 0.479], ["O", 0.3953, 0.0483, 0.8906], ["O", 0.3963, 0.9079, 0.9741], ["Be", 0.7027, 0.8167, 0.8637], ["Be", 0.0159, 0.3921, 0.9164], ["O", 0.0968, 0.2, 0.4851], ["O", 0.2304, 0.1975, 0.9024], ["Be", 0.4077, 0.1413, 0.7655], ["O", 0.2618, 0.3955, 0.9492], ["O", 0.3673, 0.3757, 0.4913], ["O", 0.534, 0.7416, 0.9424], ["Zr", 0.0402, 0.9194, 0.5719], ["O", 0.8495, 0.3368, 0.6388], ["Zr", 0.6208, 0.6388, 0.9044], ["O", 0.7015, 0.2443, 0.6933], ["O", 0.6093, 0.1046, 0.9823], ["Be", 0.2503, 0.761, 0.5799], ["O", 0.7684, 0.5589, 0.7661], ["Be", 0.3395, 0.5988, 0.5965], ["O", 0.9464, 0.7729, 0.8683], ["Be", 0.3843, 0.5425, 0.8756], ["O", 0.6137, 0.7751, 0.6022], ["O", 0.4601, 0.1951, 0.5497], ["Be", 0.3807, 0.7791, 0.8342], ["Zr", 0.01, 0.3763, 0.685], ["O", 0.5661, 0.5049, 0.7504], ["Be", 0.2446, 0.0023, 0.7179], ["O", 0.162, 0.0031, 0.5315], ["O", 0.0128, 0.1648, 0.9459], ["O", 0.8389, 0.9107, 0.5849], ["O", 0.1858, 0.8624, 0.6023], ["Zr", 0.519, 0.2587, 0.6842], ["Be", 0.7264, 0.3501, 0.661], ["O", 0.3949, 0.8965, 0.8111], ["O", 0.6422, 0.3209, 0.5223], ["O", 0.1772, 0.0036, 0.9319], ["O", 0.957, 0.4086, 0.9611], ["Zr", 0.6199, 0.6527, 0.7805], ["Be", 0.9477, 0.3873, 0.5401], ["O", 0.6261, 0.5406, 0.4853], ["O", 0.1045, 0.602, 0.9839], ["O", 0.4175, 0.3994, 0.6905], ["Be", 0.2796, 0.7105, 0.8978], ["O", 0.6024, 0.1552, 0.8977], ["O", 0.0489, 0.2358, 0.6514], ["Zr", 0.4677, 0.9027, 0.915], ["O", 0.936, 0.9827, 0.518], ["Zr", 0.0235, 0.6194, 0.8712], ["Zr", 0.2905, 0.2742, 0.841], ["Be", 0.2101, 0.6151, 0.6435], ["Be", 0.6893, 0.4525, 0.7499], ["O", 0.2919, 0.3677, 0.7897], ["O", 0.6477, 0.125, 0.8036], ["O", 0.6098, 0.9121, 0.8819], ["Be", 0.9374, 0.7963, 0.7346], ["O", 0.0963, 0.4942, 0.9099], ["O", 0.7745, 0.6531, 0.5297], ["O", 0.4807, 0.6996, 0.7473], ["O", 0.1861, 0.398, 0.6809], ["O", 0.0097, 0.0392, 0.6137], ["Be", 0.7183, 0.122, 0.6745], ["O", 0.6066, 0.5297, 0.5773], ["Be", 0.0223, 0.5439, 0.9525], ["O", 0.9768, 0.3165, 0.8826], ["O", 0.3975, 0.9543, 0.5988], ["Zr", 0.9142, 0.1818, 0.6086], ["O", 0.2955, 0.9379, 0.6755], ["O", 0.9208, 0.6742, 0.711], ["Be", 0.8842, 0.7521, 0.9149], ["O", 0.8479, 0.1286, 0.8608], ["O", 0.5748, 0.5965, 0.6591], ["O", 0.3891, 0.1616, 0.6706], ["O", 0.2828, 0.4487, 0.8632], ["O", 0.6764, 0.4995, 0.9329], ["Zr", 0.7807, 0.7538, 0.5807], ["O", 0.9786, 0.7481, 0.567], ["O", 0.3141, 0.3395, 0.618], ["O", 0.5106, 0.8079, 0.673], ["O", 0.2132, 0.996, 0.8536], ["Be", 0.5818, 0.2063, 0.5293], ["O", 0.9374, 0.6289, 0.9298], ["O", 0.283, 0.5591, 0.7369], ["Be", 0.9375, 0.2296, 0.7661], ["Zr", 0.7592, 0.618, 0.6915], ["O", 0.5086, 0.6965, 0.5238], ["O", 0.7804, 0.0642, 0.938], ["O", 0.3315, 0.5614, 0.6488], ["Zr", 0.3149, 0.0617, 0.5537], ["O", 0.4497, 0.2773, 0.868], ["O", 0.1165, 0.2173, 0.8243], ["O", 0.3476, 0.1277, 0.8091], ["O", 0.4256, 0.232, 0.9462], ["O", 0.0483, 0.469, 0.5264], ["O", 0.513, 0.5099, 0.879], ["O", 0.6668, 0.871, 0.5318], ["O", 0.7792, 0.1395, 0.5743], ["O", 0.3953, 0.5147, 0.5638], ["O", 0.3656, 0.645, 0.8288], ["Be", 0.8833, 0.4521, 0.6181], ["Be", 0.1032, 0.2315, 0.5325], ["Zr", 0.2259, 0.2052, 0.652], ["O", 0.6412, 0.1086, 0.5016], ["Zr", 0.0742, 0.8921, 0.892], ["Zr", 0.9916, 0.0542, 0.6972], ["O", 0.9966, 0.2653, 0.559], ["O", 0.3135, 0.5959, 0.9143], ["O", 0.5064, 0.2199, 0.7484], ["O", 0.2359, 0.2351, 0.5435], ["Be", 0.1427, 0.1409, 0.9381], ["O", 0.8452, 0.1005, 0.6664], ["Be", 0.4338, 0.9359, 0.7671], ["O", 0.9031, 0.5557, 0.8355], ["O", 0.7293, 0.2836, 0.9411], ["O", 0.9592, 0.9008, 0.7092], ["Zr", 0.492, 0.8356, 0.5616]]}, "definitions": "The barrier for holes is the channel's valence edge less the insulator's, and that for electrons is the insulator's conduction edge less the channel's. By our own rule, the glass's valence edge passes over one filled level for every 20 anions, which in oxides usually puts it 0.2 to 0.7 eV under the highest, and with nitrogen can put it further. Its conduction edge passes over up to as many empty levels that are spread over fewer than ten atoms.", "run_times": ["r²SCAN and HSE06 on the channel's crystal in our DFT code (8 atoms): 28 s on 16 vCPUs (AMD EPYC).", "melt, quench and vibrations of the glass with PET-MAD, 6 runs (120 atoms): 2,564 to 3,360 s each on 4 vCPUs (AMD EPYC).", "r²SCAN relaxation of the glass in our DFT code, 6 runs (120 atoms): 174 to 343 s each on 16 vCPUs (AMD EPYC, Intel Xeon).", "levels of the glass in our DFT code, once with HSE06 and twice with dielectric-dependent PBE0, 6 runs (120 atoms): 174 to 747 s each on 16 vCPUs (AMD EPYC, Intel Xeon).", "melt and quench of the insulator on the channel with PET-MAD, 10 runs (268 atoms): 1,334 to 3,686 s each on 16 vCPUs (AMD EPYC).", "r²SCAN relaxation of the stack in our DFT code, 10 runs (268 atoms): 171 to 715 s each on 16 vCPUs (AMD EPYC, Intel Xeon)."]}